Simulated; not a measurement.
{"formula": "Zr3Ni8Cu", "space_group": "R3m", "property": "relaxed structure and formation energy", "method": {"name": "r²SCAN", "program": "dft", "known_error": "On alloys and other crystals with few anions or none in our tests, it missed measured formation enthalpies by 0.05 eV per atom and volumes by 1.5% on average. Its competing phases and elements may have used any of our builds. Put on one zero, their energies agreed within 0.13 meV per atom in nine of ten, but about one magnetic run in fifty ended in another state."}, "notes": ["A learned potential took the relaxation's first steps, and DFT finished it. No distortion of lower symmetry was looked for, except any that an order of spins or orbitals brings, so the crystal may be unstable against one.", "The hull is built from a list of measured and predicted phases of these elements, in the same method. Most of those were relaxed by a learned potential and then loosely by DFT, which in a few left the potential's cell as it was.", "In our tests the cohesive energies of 22 transition metals missed by 0.4 eV per atom on average, and a compound carries its elements' errors in proportion.", "The states at the Fermi level are averaged over about 0.1 eV.", "A label such as Zr1 counts that element's sites, in the structure's order.", "The formation energy is relative to ω-Zr (lower in r²SCAN than its usual form), ferromagnetic fcc Ni and fcc Cu.", "Our list of phases has no other structure of this formula, so none was compared."], "structure": {"cell": {"a": 4.792, "c": 23.673}, "sites": [["Zr", "3a", 0, 0, 0], ["Zr", "3a", 0, 0, 0.1284], ["Zr", "3a", 0, 0, 0.5195], ["Ni", "3a", 0, 0, 0.3198], ["Ni", "3a", 0, 0, 0.82], ["Ni", "9b", 0.1666, 0.8334, 0.4035], ["Ni", "9b", 0.1687, 0.8313, 0.9037], ["Cu", "3a", 0, 0, 0.6386]], "relaxed_in": "r²SCAN", "before_relaxation": {"source": "a calculated one from the Alexandria database", "space_group": "R3m", "cell": {"a": 4.842, "c": 23.905}, "sites": [["Zr", "3a", 0, 0, 0], ["Zr", "3a", 0, 0, 0.1283], ["Zr", "3a", 0, 0, 0.5185], ["Ni", "3a", 0, 0, 0.3195], ["Ni", "3a", 0, 0, 0.8195], ["Ni", "9b", 0.1665, 0.8335, 0.4033], ["Ni", "9b", 0.1686, 0.8314, 0.9032], ["Cu", "3a", 0, 0, 0.6376]]}}, "values": {"formation_energy_eV_per_atom": -0.388, "energy_above_hull_meV_per_atom": 26, "cohesive_energy_eV_per_atom": 5.24, "band_gap_eV": 0.0, "states_at_fermi_level_per_eV_per_atom": 0.73, "unenhanced_sommerfeld_coefficient_mJ_per_K2_per_mol_of_atoms": 1.72, "density_g_per_cm3": 8.54, "volume_Å3_per_atom": 13.08, "magnetic_order": "none", "dimensions_of_bonding": 3, "is_polar": true, "nearest_neighbours_Å": {"Ni–Ni": 2.37, "Zr–Ni": 2.68, "Ni–Cu": 2.71}, "neighbours": {"Zr1": "12 Ni (3 at 2.68, 3 at 2.79 and 6 at 2.92 Å), 3 Cu at 2.85 Å and 1 Zr at 3.04 Å", "Zr2": "12 Ni (6 at 2.76, 3 at 2.83 and 3 at 2.91 Å) and 4 Zr (1 at 3.04 and 3 at 3.09 Å)", "Zr3": "12 Ni (6 at 2.68, 3 at 2.87 and 3 at 3.07 Å), 1 Cu at 2.82 Å and 3 Zr at 3.09 Å", "Ni1": "6 Ni (3 at 2.39 and 3 at 2.42 Å), 3 Zr at 2.79 Å and 3 Cu at 2.79 Å [icosahedron]", "Ni2": "6 Ni (3 at 2.41 and 3 at 2.43 Å) and 6 Zr (3 at 2.83 and 3 at 2.87 Å) [icosahedron]", "Ni3": "6 Ni at 2.39 to 2.42 Å, 1 Cu at 2.71 Å and 5 Zr (2 at 2.76, 2 at 2.92 and 1 at 3.07 Å) [icosahedron]", "Ni4": "6 Ni (2 at 2.37, 1 at 2.39 and 3 at 2.43 Å), 4 Zr (3 at 2.68 and 1 at 2.91 Å) and 2 Cu at 2.89 Å [icosahedron]", "Cu": "12 Ni (3 at 2.71, 3 at 2.79 and 6 at 2.89 Å) and 4 Zr (1 at 2.82 and 3 at 2.85 Å)"}, "lowest_mixture_of_other_formulas": [{"formula": "ZrNi3", "space_group": "P6_3/mmc", "share_of_atoms": 0.872, "formation_energy_eV_per_atom": -0.441, "structure_is_from": "the Materials Project"}, {"formula": "Zr14Cu51", "space_group": "P-6", "share_of_atoms": 0.09, "formation_energy_eV_per_atom": -0.176, "structure_is_from": "the Materials Project"}, {"formula": "ZrNiCu", "space_group": "Cmcm", "share_of_atoms": 0.037, "formation_energy_eV_per_atom": -0.348, "structure_is_by_analogy": true}], "energy_above_that_mixture_meV_per_atom": 26}, "notes_on_the_results": {"notes": ["The relaxed crystal is itself among the listed phases, one from Alexandria.", "No lower state came from starting with parallel or opposed spins."]}, "run_times": {"relaxation_and_ground_state": ["The learned potential PET-OMat, first guess at the structure, which DFT may not use (12 atoms): 9 s on 4 vCPUs (AMD EPYC).", "r²SCAN single point, 12 runs (12 atoms): from 16 s (242 k-points, light settings) to 50 s (784 k-points) on 4 vCPUs (AMD EPYC), summing to 6.4 min.", "r²SCAN single point (12 atoms, 242 k-points, spin-polarised, light settings): 25 s on 16 vCPUs (AMD EPYC).", "r²SCAN relaxation (12 atoms, 256 k-points, 5 steps): 14 s on 16 vCPUs (AMD EPYC).", "r²SCAN single point with band energies (12 atoms, 256 k-points, bands at 154 k-points): 12 s on 16 vCPUs (AMD EPYC).", "Together these used 40 vCPU-minutes."]}}